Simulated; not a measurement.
{"material": "amorphous Al₂O₃ on SiGe", "family": "amorphous oxides melted in DFT on cubic channels", "design": {"channel": "SiGe", "host": "Al", "guest": null, "share": 0.3, "nitrogen": 0}, "what": "one periodic stack of amorphous Al₂O₃ and SiGe(001), with two interfaces", "formula": "Al58Ge44O103Si44", "method": "A stack is periodic, with two abrupt interfaces on SiGe(001), and has no native oxide, interlayer, hydrogen or fixed charge. The insulator has just enough extra anions to take the electrons of the faces' cut bonds. The channel is an unstrained, ordered cell of eight atoms, and not a random alloy. The insulator was first melted and quenched between the faces by the learned potential PET-MAD. It was melted again by Langevin dynamics in r²SCAN (420 eV, Γ point, steps of 3 fs, every mass set to 25 u), for 3.6 ps at 4500 K, and cooled over 8.1 ps. The channel was held as the potential had left it, and its outer three planes were freed below 1100 K. Then r²SCAN relaxed it for up to about eight steps at one k-point, with the channel's inner planes held, and lined up the two sides by the potentials at their atoms. The insulator's edges are medians over 6 cells of the glass alone, which PET-MAD quenched and r²SCAN relaxed. They are from PBE0 with 1/ε∞ of exact exchange, in one snapshot of PET-MAD's zero-point and 300 K vibrations. The channel's edges are HSE06's at r²SCAN's lattice, with the valence edge raised as spin–orbit coupling raises r²SCAN's. The code is our DFT code, but for the channel's lattice and spin–orbit shift and the glass's ε∞, which are VASP's.", "check_against_measurements": {"summary": "This method failed its check, on eight pairs whose measured values were already known, all by internal photoemission in one group. The insulator's conduction edge over the channel's valence edge was 0.46 eV off about its mean miss (root mean square), where 0.35 was asked. The same stacks gave about 0.6 without the DFT melt, and one value for every pair would give 0.22. The edge lay 0.4 eV too low on silicon, on average, with ZrO₂'s 0.9 eV too low, and 0.4 eV too high on Ge and GaAs. Barriers for holes weren't scored. The channel's gap, which the barrier for electrons subtracts, is unchecked, as are the density, the permittivity and the bonds.", "properties": {}}, "caveats": ["The channel's faces keep much of the shape that the potential gave them. In trials, about three quarters of silicon's bonds to the insulator outlasted the DFT melt, and a third of Ge's and GaAs's. A silica-rich glass may melt only in part, as half or more of a silica layer's bonds outlasted it too.", "A stack has a gap if r²SCAN gives it over 0.3 eV at its one k-point. The others are averaged in, and the mean is unsound if they are the majority.", "By our own rule, a cell is partly crystallised if its cations' strongest Bragg peak is over half a perfect crystal's. Glassy ones have 0.15 to 0.4 of it, and some lie between.", "The hybrid's gaps of these glasses can miss those of real films by about 2 eV either way. Silica's is 9.9 eV against a measured 8.9 (Afanas'ev and Stesmans, 2000)."], "this_stack": {"electron_barrier_ev": 1.821, "hole_barrier_ev": 4.548, "r2scan_gap_at_one_k_point_ev": 0.04}, "mean_of_all_stacks": {"electron_barrier_ev": 2.037, "hole_barrier_ev": 4.332, "percent_with_a_gap": 50.0}, "partly_crystallised": false, "strongest_bragg_peak_of_the_cations": 0.25, "mean_atom_of_the_channel_faces": {"bonds_to_insulator_anions": 1.938, "bonds_to_insulator_cations": 0.0, "bonds_along_the_face": 0.0, "share_with_under_four_bonds": 0.062}, "largest_force_left_ev_angstrom": 0.122, "without_the_dft_melt": {"electron_barrier_ev": 1.832, "hole_barrier_ev": 4.537}, "share_of_face_bonds_that_outlasted_the_dft_melt": 0.76, "share_of_insulator_bonds_that_outlasted_it": 0.15, "oxygen_oxygen_bonds": 0, "structure_from_learned_potential": {"lattice_angstrom": [[11.106, 0.0, 0.0], [0.0, 11.106, 0.0], [0.0, 0.0, 32.34]], "sites_fractional": [["Si", 0.9758, 0.9704, 0.4326], ["Ge", 0.2599, 0.2554, 0.4193], ["Si", 0.0472, 0.5153, 0.4281], ["Ge", 0.2339, 0.7424, 0.427], ["Si", 0.5471, 0.0327, 0.437], ["Ge", 0.7393, 0.2586, 0.4235], ["Si", 0.4839, 0.4673, 0.4288], ["Ge", 0.7761, 0.748, 0.433], ["Si", 0.1288, 0.3821, 0.3798], ["Ge", 0.3917, 0.1069, 0.388], ["Si", 0.1114, 0.8734, 0.3857], ["Ge", 0.3854, 0.6252, 0.3896], ["Si", 0.6137, 0.3775, 0.3805], ["Ge", 0.8846, 0.1226, 0.3887], ["Si", 0.6308, 0.8755, 0.3931], ["Ge", 0.8923, 0.6176, 0.3878], ["Si", 0.0026, 0.2486, 0.3434], ["Ge", 0.2453, 0.9973, 0.345], ["Si", 0.0009, 0.7471, 0.3423], ["Ge", 0.2583, 0.5092, 0.3419], ["Si", 0.498, 0.2435, 0.3419], ["Ge", 0.7476, 0.0018, 0.3456], ["Si", 0.5079, 0.7537, 0.347], ["Ge", 0.7501, 0.5047, 0.3439], ["Si", 0.1223, 0.125, 0.3005], ["Ge", 0.3778, 0.375, 0.3005], ["Si", 0.1223, 0.625, 0.3005], ["Ge", 0.3778, 0.875, 0.3005], ["Si", 0.6223, 0.125, 0.3005], ["Ge", 0.8778, 0.375, 0.3005], ["Si", 0.6223, 0.625, 0.3005], ["Ge", 0.8778, 0.875, 0.3005], ["Si", 0.0027, 0.0, 0.2576], ["Ge", 0.2472, 0.25, 0.2576], ["Si", 0.0027, 0.5, 0.2576], ["Ge", 0.2472, 0.75, 0.2576], ["Si", 0.5027, 0.0, 0.2576], ["Ge", 0.7472, 0.25, 0.2576], ["Si", 0.5027, 0.5, 0.2576], ["Ge", 0.7472, 0.75, 0.2576], ["Si", 0.1223, 0.375, 0.2146], ["Ge", 0.3778, 0.125, 0.2146], ["Si", 0.1223, 0.875, 0.2146], ["Ge", 0.3778, 0.625, 0.2146], ["Si", 0.6223, 0.375, 0.2146], ["Ge", 0.8778, 0.125, 0.2146], ["Si", 0.6223, 0.875, 0.2146], ["Ge", 0.8778, 0.625, 0.2146], ["Si", 0.0027, 0.25, 0.1717], ["Ge", 0.2472, 0.0, 0.1717], ["Si", 0.0027, 0.75, 0.1717], ["Ge", 0.2472, 0.5, 0.1717], ["Si", 0.5027, 0.25, 0.1717], ["Ge", 0.7472, 0.0, 0.1717], ["Si", 0.5027, 0.75, 0.1717], ["Ge", 0.7472, 0.5, 0.1717], ["Si", 0.1223, 0.125, 0.1288], ["Ge", 0.3778, 0.375, 0.1288], ["Si", 0.1223, 0.625, 0.1288], ["Ge", 0.3778, 0.875, 0.1288], ["Si", 0.6223, 0.125, 0.1288], ["Ge", 0.8778, 0.375, 0.1288], ["Si", 0.6223, 0.625, 0.1288], ["Ge", 0.8778, 0.875, 0.1288], ["Si", 0.0074, 0.9974, 0.088], ["Ge", 0.2421, 0.2542, 0.0846], ["Si", 0.0018, 0.5017, 0.0847], ["Ge", 0.2521, 0.7485, 0.0847], ["Si", 0.5064, 0.9983, 0.0837], ["Ge", 0.7476, 0.2481, 0.084], ["Si", 0.5054, 0.502, 0.0866], ["Ge", 0.744, 0.7485, 0.0849], ["Si", 0.1153, 0.3808, 0.0385], ["Ge", 0.376, 0.1251, 0.0445], ["Si", 0.123, 0.8747, 0.0444], ["Ge", 0.3927, 0.6312, 0.0418], ["Si", 0.6217, 0.3805, 0.0427], ["Ge", 0.8945, 0.1254, 0.045], ["Si", 0.6279, 0.8734, 0.038], ["Ge", 0.8712, 0.6197, 0.0428], ["Si", 0.0166, 0.2315, 0.9962], ["Ge", 0.2295, 0.0214, 0.0013], ["Si", 0.9939, 0.7517, 0.0049], ["Ge", 0.2704, 0.4969, 0.9993], ["Si", 0.4703, 0.2785, 0.0064], ["Ge", 0.7959, 0.9754, 0.0017], ["Si", 0.536, 0.7255, 0.9944], ["Ge", 0.741, 0.5046, 0.9937], ["O", 0.2847, 0.2157, 0.8189], ["Al", 0.8824, 0.3014, 0.8252], ["O", 0.86, 0.8058, 0.7295], ["O", 0.4654, 0.6059, 0.7983], ["O", 0.2621, 0.9672, 0.7915], ["Al", 0.0381, 0.881, 0.5729], ["O", 0.7456, 0.6485, 0.5705], ["Al", 0.9074, 0.5837, 0.5638], ["Al", 0.2783, 0.5585, 0.6491], ["Al", 0.2298, 0.5749, 0.5486], ["O", 0.9185, 0.8606, 0.9777], ["O", 0.6195, 0.0203, 0.752], ["Al", 0.1194, 0.4457, 0.6033], ["O", 0.2683, 0.5055, 0.5973], ["O", 0.5313, 0.0075, 0.9259], ["O", 0.035, 0.3132, 0.603], ["Al", 0.1199, 0.4175, 0.8621], ["O", 0.5936, 0.8111, 0.8778], ["Al", 0.9095, 0.3681, 0.4968], ["Al", 0.5386, 0.3301, 0.9183], ["Al", 0.8909, 0.3339, 0.6297], ["Al", 0.6402, 0.622, 0.6669], ["O", 0.476, 0.8436, 0.8105], ["Al", 0.7944, 0.7649, 0.6027], ["O", 0.1295, 0.1428, 0.9866], ["O", 0.3652, 0.3684, 0.9898], ["O", 0.8516, 0.4966, 0.5213], ["O", 0.4221, 0.2682, 0.8919], ["Al", 0.5246, 0.4049, 0.6561], ["O", 0.8781, 0.6192, 0.7892], ["Al", 0.4045, 0.2265, 0.7826], ["Al", 0.8516, 0.0405, 0.6257], ["O", 0.9123, 0.2411, 0.8781], ["O", 0.1269, 0.496, 0.6558], ["Al", 0.5629, 0.6094, 0.7571], ["O", 0.5542, 0.4896, 0.4709], ["O", 0.8795, 0.8716, 0.4502], ["O", 0.0243, 0.0706, 0.8315], ["O", 0.4663, 0.2535, 0.6814], ["O", 0.7866, 0.6925, 0.6544], ["O", 0.6659, 0.2354, 0.7314], ["Al", 0.2047, 0.9416, 0.9073], ["Al", 0.9017, 0.0266, 0.8], ["O", 0.1146, 0.8015, 0.9133], ["Al", 0.5322, 0.7056, 0.8397], ["O", 0.3362, 0.9831, 0.5417], ["Al", 0.3225, 0.5892, 0.8253], ["Al", 0.0932, 0.1308, 0.7151], ["Al", 0.5479, 0.1359, 0.7104], ["O", 0.1674, 0.2689, 0.6913], ["O", 0.4359, 0.2461, 0.5208], ["O", 0.2793, 0.9646, 0.9543], ["Al", 0.458, 0.0776, 0.5279], ["O", 0.2191, 0.2314, 0.4756], ["O", 0.5767, 0.5414, 0.6244], ["O", 0.52, 0.6278, 0.706], ["O", 0.267, 0.4603, 0.516], ["O", 0.8348, 0.4636, 0.604], ["O", 0.5318, 0.3099, 0.6112], ["O", 0.5431, 0.2167, 0.8043], ["Al", 0.1158, 0.9392, 0.6613], ["Al", 0.9896, 0.1785, 0.5742], ["Al", 0.759, 0.5277, 0.8129], ["O", 0.6948, 0.6671, 0.8332], ["O", 0.0881, 0.5407, 0.891], ["O", 0.7612, 0.0517, 0.9567], ["Al", 0.9108, 0.9455, 0.7056], ["Al", 0.4249, 0.5949, 0.9236], ["O", 0.3713, 0.4478, 0.6719], ["Al", 0.1788, 0.3433, 0.7835], ["O", 0.5223, 0.4791, 0.9301], ["O", 0.1596, 0.9288, 0.6099], ["O", 0.4155, 0.6311, 0.8708], ["Al", 0.3226, 0.3155, 0.6996], ["O", 0.1403, 0.1369, 0.5543], ["O", 0.0434, 0.0158, 0.9155], ["O", 0.5026, 0.0063, 0.483], ["O", 0.0457, 0.0544, 0.4648], ["O", 0.0594, 0.657, 0.9749], ["Al", 0.5512, 0.2886, 0.5573], ["O", 0.8573, 0.3834, 0.7662], ["Al", 0.2929, 0.2115, 0.8749], ["Al", 0.4821, 0.1558, 0.6235], ["O", 0.2401, 0.454, 0.8252], ["Al", 0.1321, 0.644, 0.9268], ["O", 0.064, 0.544, 0.5646], ["O", 0.6802, 0.2493, 0.9099], ["O", 0.9537, 0.0156, 0.5845], ["O", 0.1508, 0.2764, 0.8877], ["O", 0.6619, 0.4504, 0.686], ["O", 0.6444, 0.7534, 0.7601], ["O", 0.1002, 0.4398, 0.7468], ["Al", 0.9124, 0.7064, 0.6897], ["O", 0.7904, 0.4147, 0.8465], ["O", 0.7412, 0.9139, 0.6073], ["O", 0.1995, 0.9982, 0.704], ["O", 0.0375, 0.3567, 0.8188], ["O", 0.0159, 0.4176, 0.4627], ["O", 0.4244, 0.8675, 0.7269], ["O", 0.4695, 0.7448, 0.9479], ["Al", 0.1748, 0.0908, 0.8118], ["Al", 0.7461, 0.8063, 0.8608], ["Al", 0.549, 0.8819, 0.764], ["O", 0.8561, 0.8236, 0.8949], ["Al", 0.244, 0.043, 0.582], ["O", 0.4063, 0.1129, 0.741], ["O", 0.5588, 0.0566, 0.6606], ["O", 0.5392, 0.2279, 0.9658], ["Al", 0.9587, 0.5074, 0.7596], ["O", 0.5726, 0.794, 0.6595], ["O", 0.5521, 0.1247, 0.5701], ["Al", 0.3201, 0.851, 0.826], ["O", 0.844, 0.1934, 0.6092], ["O", 0.2792, 0.7172, 0.5462], ["Al", 0.0417, 0.1466, 0.8838], ["O", 0.3391, 0.8745, 0.8806], ["O", 0.6359, 0.4195, 0.5441], ["O", 0.7859, 0.9914, 0.6753], ["O", 0.9657, 0.237, 0.5212], ["O", 0.2459, 0.7199, 0.8152], ["Al", 0.4777, 0.8745, 0.9098], ["O", 0.6382, 0.1458, 0.4428], ["O", 0.7694, 0.3529, 0.4694], ["O", 0.3338, 0.1197, 0.6161], ["O", 0.3087, 0.7039, 0.6645], ["O", 0.219, 0.0673, 0.87], ["O", 0.812, 0.8845, 0.8123], ["Al", 0.9712, 0.8775, 0.923], ["O", 0.0056, 0.0585, 0.6713], ["O", 0.9203, 0.3398, 0.682], ["O", 0.0043, 0.8306, 0.6733], ["O", 0.1332, 0.6223, 0.4454], ["Al", 0.6658, 0.1566, 0.7804], ["O", 0.9601, 0.0257, 0.7488], ["Al", 0.801, 0.7591, 0.7768], ["O", 0.9486, 0.5692, 0.7096], ["Al", 0.098, 0.1535, 0.5012], ["Al", 0.6305, 0.1166, 0.9378], ["O", 0.2762, 0.5764, 0.9469], ["O", 0.6657, 0.4965, 0.7675], ["O", 0.8078, 0.1575, 0.8044], ["Al", 0.3288, 0.3382, 0.4959], ["O", 0.3295, 0.3408, 0.7538], ["O", 0.7847, 0.4496, 0.9459], ["Al", 0.4377, 0.7555, 0.6867], ["Al", 0.3161, 0.9818, 0.7397], ["Al", 0.0609, 0.4039, 0.6944], ["O", 0.9373, 0.2677, 0.9574], ["O", 0.294, 0.8276, 0.4666], ["Al", 0.7309, 0.3838, 0.7308], ["Al", 0.8276, 0.3155, 0.9189], ["O", 0.3751, 0.3662, 0.4425], ["O", 0.111, 0.8932, 0.5274], ["O", 0.6483, 0.6379, 0.9852], ["Al", 0.2583, 0.847, 0.5187], ["O", 0.1366, 0.1804, 0.7654], ["Al", 0.6512, 0.9289, 0.6529], ["Al", 0.6866, 0.5081, 0.5864], ["O", 0.7333, 0.6501, 0.4726], ["O", 0.9423, 0.7524, 0.5824], ["Al", 0.7014, 0.5007, 0.4927]]}, "structure_after_r2scan_melt": {"lattice_angstrom": [[11.106, 0.0, 0.0], [0.0, 11.106, 0.0], [0.0, 0.0, 32.34]], "sites_fractional": [["Si", 0.9965, 0.9931, 0.4252], ["Ge", 0.2449, 0.2748, 0.4269], ["Si", 0.0316, 0.5322, 0.4283], ["Ge", 0.2489, 0.7386, 0.4262], ["Si", 0.5294, 0.0174, 0.4338], ["Ge", 0.7357, 0.2414, 0.4315], ["Si", 0.4723, 0.4662, 0.4264], ["Ge", 0.7885, 0.7862, 0.4383], ["Si", 0.1144, 0.3837, 0.3827], ["Ge", 0.3763, 0.1213, 0.3928], ["Si", 0.1249, 0.8731, 0.3843], ["Ge", 0.3866, 0.6205, 0.385], ["Si", 0.6209, 0.3739, 0.3862], ["Ge", 0.881, 0.1301, 0.3865], ["Si", 0.6285, 0.8749, 0.3918], ["Ge", 0.8818, 0.6365, 0.3891], ["Si", 0.0003, 0.2515, 0.3425], ["Ge", 0.2496, 0.0046, 0.3457], ["Si", 0.0049, 0.7509, 0.342], ["Ge", 0.248, 0.5015, 0.3415], ["Si", 0.5006, 0.2471, 0.3452], ["Ge", 0.7456, 0.0019, 0.3454], ["Si", 0.5079, 0.754, 0.3456], ["Ge", 0.7479, 0.5061, 0.3464], ["Si", 0.1223, 0.125, 0.3005], ["Ge", 0.3778, 0.375, 0.3005], ["Si", 0.1223, 0.625, 0.3005], ["Ge", 0.3778, 0.875, 0.3005], ["Si", 0.6223, 0.125, 0.3005], ["Ge", 0.8778, 0.375, 0.3005], ["Si", 0.6223, 0.625, 0.3005], ["Ge", 0.8778, 0.875, 0.3005], ["Si", 0.0027, 0.0, 0.2576], ["Ge", 0.2472, 0.25, 0.2576], ["Si", 0.0027, 0.5, 0.2576], ["Ge", 0.2472, 0.75, 0.2576], ["Si", 0.5027, 0.0, 0.2576], ["Ge", 0.7472, 0.25, 0.2576], ["Si", 0.5027, 0.5, 0.2576], ["Ge", 0.7472, 0.75, 0.2576], ["Si", 0.1223, 0.375, 0.2146], ["Ge", 0.3778, 0.125, 0.2146], ["Si", 0.1223, 0.875, 0.2146], ["Ge", 0.3778, 0.625, 0.2146], ["Si", 0.6223, 0.375, 0.2146], ["Ge", 0.8778, 0.125, 0.2146], ["Si", 0.6223, 0.875, 0.2146], ["Ge", 0.8778, 0.625, 0.2146], ["Si", 0.0027, 0.25, 0.1717], ["Ge", 0.2472, 0.0, 0.1717], ["Si", 0.0027, 0.75, 0.1717], ["Ge", 0.2472, 0.5, 0.1717], ["Si", 0.5027, 0.25, 0.1717], ["Ge", 0.7472, 0.0, 0.1717], ["Si", 0.5027, 0.75, 0.1717], ["Ge", 0.7472, 0.5, 0.1717], ["Si", 0.1223, 0.125, 0.1288], ["Ge", 0.3778, 0.375, 0.1288], ["Si", 0.1223, 0.625, 0.1288], ["Ge", 0.3778, 0.875, 0.1288], ["Si", 0.6223, 0.125, 0.1288], ["Ge", 0.8778, 0.375, 0.1288], ["Si", 0.6223, 0.625, 0.1288], ["Ge", 0.8778, 0.875, 0.1288], ["Si", 0.0019, 0.0003, 0.085], ["Ge", 0.2466, 0.2513, 0.0862], ["Si", 0.0059, 0.4985, 0.0837], ["Ge", 0.2535, 0.7391, 0.0856], ["Si", 0.5101, 0.9963, 0.0856], ["Ge", 0.7473, 0.2496, 0.0841], ["Si", 0.4985, 0.5023, 0.0869], ["Ge", 0.7548, 0.7459, 0.0847], ["Si", 0.1369, 0.3836, 0.0413], ["Ge", 0.384, 0.1221, 0.049], ["Si", 0.1238, 0.8703, 0.0456], ["Ge", 0.3743, 0.6114, 0.0391], ["Si", 0.6184, 0.3781, 0.0466], ["Ge", 0.8816, 0.1328, 0.0372], ["Si", 0.6219, 0.8652, 0.042], ["Ge", 0.8911, 0.6281, 0.0387], ["Si", 0.0475, 0.2322, 0.9992], ["Ge", 0.2456, 0.0057, 0.0072], ["Si", 0.9937, 0.7809, 0.996], ["Ge", 0.2716, 0.4739, 0.9852], ["Si", 0.4832, 0.2602, 0.0064], ["Ge", 0.7689, 0.9738, 0.9996], ["Si", 0.5237, 0.7193, 0.9991], ["Ge", 0.7336, 0.5116, 0.0023], ["O", 0.4175, 0.9252, 0.8243], ["Al", 0.1217, 0.404, 0.7585], ["O", 0.1321, 0.0081, 0.7042], ["O", 0.3221, 0.1779, 0.6826], ["O", 0.3604, 0.757, 0.7495], ["Al", 0.7329, 0.2012, 0.697], ["O", 0.3921, 0.9249, 0.5529], ["Al", 0.4429, 0.516, 0.5166], ["Al", 0.6069, 0.07, 0.6398], ["Al", 0.2085, 0.5866, 0.5668], ["O", 0.8845, 0.8736, 0.9851], ["O", 0.9243, 0.8835, 0.7245], ["Al", 0.3952, 0.5055, 0.632], ["O", 0.289, 0.0965, 0.5059], ["O", 0.0939, 0.7616, 0.7531], ["O", 0.2947, 0.4755, 0.5327], ["Al", 0.5113, 0.0087, 0.857], ["O", 0.7825, 0.4403, 0.9573], ["Al", 0.5385, 0.2955, 0.5776], ["Al", 0.7995, 0.4185, 0.9053], ["Al", 0.9679, 0.51, 0.5972], ["Al", 0.0883, 0.7969, 0.5598], ["O", 0.6568, 0.2913, 0.7415], ["Al", 0.8275, 0.7314, 0.5384], ["O", 0.1352, 0.1172, 0.001], ["O", 0.3864, 0.3452, 0.9838], ["O", 0.0815, 0.4829, 0.5486], ["O", 0.4827, 0.9922, 0.9104], ["Al", 0.3566, 0.2071, 0.6295], ["O", 0.5018, 0.6382, 0.6191], ["Al", 0.2557, 0.6651, 0.8659], ["Al", 0.438, 0.1389, 0.718], ["O", 0.0769, 0.1719, 0.8594], ["O", 0.2162, 0.7618, 0.6819], ["Al", 0.6663, 0.1645, 0.7746], ["O", 0.5155, 0.5198, 0.4694], ["O", 0.0801, 0.0795, 0.4525], ["O", 0.2744, 0.2756, 0.8237], ["O", 0.2562, 0.106, 0.6048], ["O", 0.1478, 0.9174, 0.5894], ["O", 0.7219, 0.2003, 0.823], ["Al", 0.3797, 0.877, 0.9298], ["Al", 0.882, 0.9919, 0.7622], ["O", 0.1015, 0.4441, 0.811], ["Al", 0.0148, 0.5339, 0.8486], ["O", 0.4063, 0.3538, 0.6081], ["Al", 0.6023, 0.279, 0.8555], ["Al", 0.1641, 0.1627, 0.7028], ["Al", 0.9768, 0.3756, 0.6712], ["O", 0.8518, 0.6633, 0.7323], ["O", 0.5015, 0.1557, 0.6125], ["O", 0.2791, 0.9603, 0.9569], ["Al", 0.8328, 0.2327, 0.6097], ["O", 0.1711, 0.2882, 0.4771], ["O", 0.0271, 0.5235, 0.6493], ["O", 0.2585, 0.571, 0.6186], ["O", 0.971, 0.4885, 0.4711], ["O", 0.614, 0.9143, 0.6228], ["O", 0.6904, 0.7239, 0.5709], ["O", 0.8674, 0.797, 0.8938], ["Al", 0.746, 0.8297, 0.6079], ["Al", 0.1022, 0.0948, 0.5795], ["Al", 0.7989, 0.1674, 0.869], ["O", 0.8706, 0.5219, 0.8711], ["O", 0.0928, 0.6527, 0.8739], ["O", 0.7177, 0.9844, 0.9425], ["Al", 0.8673, 0.761, 0.69], ["Al", 0.512, 0.6992, 0.7434], ["O", 0.7007, 0.2716, 0.5764], ["Al", 0.3836, 0.4476, 0.7331], ["O", 0.8763, 0.0354, 0.8768], ["O", 0.5752, 0.1266, 0.6907], ["O", 0.6727, 0.674, 0.8322], ["Al", 0.8942, 0.0175, 0.5524], ["O", 0.0423, 0.024, 0.531], ["O", 0.0942, 0.8932, 0.868], ["O", 0.4987, 0.9763, 0.4802], ["O", 0.9425, 0.1139, 0.5946], ["O", 0.0588, 0.7508, 0.9525], ["Al", 0.8859, 0.527, 0.7595], ["O", 0.515, 0.0996, 0.7725], ["Al", 0.5941, 0.0877, 0.9349], ["Al", 0.3531, 0.8393, 0.696], ["O", 0.4824, 0.1648, 0.8477], ["Al", 0.2194, 0.4091, 0.8488], ["O", 0.9913, 0.7297, 0.5212], ["O", 0.0322, 0.264, 0.9517], ["O", 0.922, 0.3644, 0.6109], ["O", 0.3114, 0.8025, 0.8867], ["O", 0.5354, 0.3537, 0.8115], ["O", 0.0074, 0.7635, 0.6668], ["O", 0.759, 0.7595, 0.6542], ["Al", 0.3616, 0.794, 0.5209], ["O", 0.9479, 0.6174, 0.8011], ["O", 0.7527, 0.1318, 0.6454], ["O", 0.7741, 0.0947, 0.7429], ["O", 0.0984, 0.4103, 0.8842], ["O", 0.7471, 0.2764, 0.4844], ["O", 0.0726, 0.6685, 0.5939], ["O", 0.4684, 0.7832, 0.9589], ["Al", 0.1525, 0.1662, 0.8071], ["Al", 0.0206, 0.7773, 0.8998], ["Al", 0.2281, 0.6834, 0.7659], ["O", 0.2404, 0.7382, 0.8166], ["Al", 0.1396, 0.1294, 0.5001], ["O", 0.6601, 0.9351, 0.8537], ["O", 0.4059, 0.4748, 0.6826], ["O", 0.5603, 0.1672, 0.9779], ["Al", 0.42, 0.2452, 0.8032], ["O", 0.8689, 0.5755, 0.5569], ["O", 0.3816, 0.8818, 0.6398], ["Al", 0.7776, 0.9184, 0.8952], ["O", 0.1293, 0.2291, 0.5494], ["O", 0.2317, 0.7315, 0.5444], ["Al", 0.6922, 0.8176, 0.8146], ["O", 0.8337, 0.859, 0.7937], ["O", 0.5424, 0.4621, 0.5576], ["O", 0.502, 0.7597, 0.6931], ["O", 0.5253, 0.1912, 0.5322], ["O", 0.6629, 0.1813, 0.8976], ["Al", 0.023, 0.0217, 0.849], ["O", 0.6254, 0.1255, 0.4369], ["O", 0.4618, 0.6697, 0.533], ["O", 0.394, 0.9773, 0.7246], ["O", 0.4022, 0.2895, 0.7485], ["O", 0.5188, 0.5367, 0.7521], ["O", 0.9925, 0.4445, 0.7318], ["Al", 0.2517, 0.8876, 0.8397], ["O", 0.6715, 0.4192, 0.8716], ["O", 0.7568, 0.4726, 0.7874], ["O", 0.8329, 0.3152, 0.683], ["O", 0.1403, 0.6234, 0.4435], ["Al", 0.0868, 0.8567, 0.7034], ["O", 0.1461, 0.2405, 0.7569], ["Al", 0.1243, 0.6593, 0.6473], ["O", 0.2468, 0.5159, 0.7524], ["Al", 0.69, 0.1918, 0.525], ["Al", 0.7407, 0.5389, 0.8394], ["O", 0.3163, 0.5239, 0.8594], ["O", 0.0919, 0.2725, 0.6742], ["O", 0.9817, 0.0592, 0.7969], ["Al", 0.1761, 0.362, 0.5261], ["O", 0.8667, 0.867, 0.5733], ["O", 0.8779, 0.2887, 0.8896], ["Al", 0.4618, 0.937, 0.7722], ["Al", 0.9418, 0.7527, 0.7708], ["Al", 0.9784, 0.5701, 0.5164], ["O", 0.5818, 0.8227, 0.7724], ["O", 0.3218, 0.7926, 0.4698], ["Al", 0.6169, 0.4189, 0.7696], ["Al", 0.0337, 0.2766, 0.899], ["O", 0.3674, 0.3733, 0.4385], ["O", 0.8974, 0.9071, 0.4478], ["O", 0.6248, 0.622, 0.9846], ["Al", 0.4299, 0.0588, 0.5196], ["O", 0.2098, 0.024, 0.8161], ["Al", 0.5185, 0.7881, 0.6407], ["Al", 0.3007, 0.9491, 0.5985], ["O", 0.764, 0.7315, 0.4882], ["O", 0.7603, 0.0591, 0.5327], ["Al", 0.5716, 0.621, 0.5705]]}, "structure_after_r2scan": {"lattice_angstrom": [[11.106, 0.0, 0.0], [0.0, 11.106, 0.0], [0.0, 0.0, 32.34]], "sites_fractional": [["Si", 0.9912, 0.9929, 0.4264], ["Ge", 0.247, 0.2789, 0.4273], ["Si", 0.0302, 0.5331, 0.4283], ["Ge", 0.2421, 0.7404, 0.4267], ["Si", 0.5261, 0.0163, 0.4343], ["Ge", 0.7296, 0.2431, 0.4326], ["Si", 0.4723, 0.4727, 0.4268], ["Ge", 0.7853, 0.7843, 0.4374], ["Si", 0.1142, 0.3854, 0.3833], ["Ge", 0.3723, 0.1198, 0.3926], ["Si", 0.1204, 0.8751, 0.3849], ["Ge", 0.3818, 0.625, 0.3849], ["Si", 0.6196, 0.3759, 0.3864], ["Ge", 0.8762, 0.1323, 0.3872], ["Si", 0.6262, 0.8737, 0.3912], ["Ge", 0.8807, 0.6358, 0.389], ["Si", 1.0, 0.2512, 0.3432], ["Ge", 0.2485, 0.0016, 0.3448], ["Si", 0.0026, 0.7502, 0.343], ["Ge", 0.2487, 0.5035, 0.3424], ["Si", 0.4983, 0.2453, 0.3456], ["Ge", 0.746, 0.0012, 0.3456], ["Si", 0.508, 0.7519, 0.3449], ["Ge", 0.749, 0.5044, 0.3458], ["Si", 0.1223, 0.125, 0.3005], ["Ge", 0.3778, 0.375, 0.3005], ["Si", 0.1223, 0.625, 0.3005], ["Ge", 0.3778, 0.875, 0.3005], ["Si", 0.6223, 0.125, 0.3005], ["Ge", 0.8778, 0.375, 0.3005], ["Si", 0.6223, 0.625, 0.3005], ["Ge", 0.8778, 0.875, 0.3005], ["Si", 0.0027, 0.0, 0.2576], ["Ge", 0.2472, 0.25, 0.2576], ["Si", 0.0027, 0.5, 0.2576], ["Ge", 0.2472, 0.75, 0.2576], ["Si", 0.5027, 0.0, 0.2576], ["Ge", 0.7472, 0.25, 0.2576], ["Si", 0.5027, 0.5, 0.2576], ["Ge", 0.7472, 0.75, 0.2576], ["Si", 0.1223, 0.375, 0.2146], ["Ge", 0.3778, 0.125, 0.2146], ["Si", 0.1223, 0.875, 0.2146], ["Ge", 0.3778, 0.625, 0.2146], ["Si", 0.6223, 0.375, 0.2146], ["Ge", 0.8778, 0.125, 0.2146], ["Si", 0.6223, 0.875, 0.2146], ["Ge", 0.8778, 0.625, 0.2146], ["Si", 0.0027, 0.25, 0.1717], ["Ge", 0.2472, 0.0, 0.1717], ["Si", 0.0027, 0.75, 0.1717], ["Ge", 0.2472, 0.5, 0.1717], ["Si", 0.5027, 0.25, 0.1717], ["Ge", 0.7472, 0.0, 0.1717], ["Si", 0.5027, 0.75, 0.1717], ["Ge", 0.7472, 0.5, 0.1717], ["Si", 0.1223, 0.125, 0.1288], ["Ge", 0.3778, 0.375, 0.1288], ["Si", 0.1223, 0.625, 0.1288], ["Ge", 0.3778, 0.875, 0.1288], ["Si", 0.6223, 0.125, 0.1288], ["Ge", 0.8778, 0.375, 0.1288], ["Si", 0.6223, 0.625, 0.1288], ["Ge", 0.8778, 0.875, 0.1288], ["Si", 0.9989, 0.0022, 0.0848], ["Ge", 0.2476, 0.2477, 0.0872], ["Si", 0.0054, 0.499, 0.0838], ["Ge", 0.2501, 0.7433, 0.085], ["Si", 0.5073, 0.9961, 0.0861], ["Ge", 0.749, 0.2473, 0.0844], ["Si", 0.5025, 0.5001, 0.087], ["Ge", 0.7543, 0.7439, 0.0846], ["Si", 0.1287, 0.3723, 0.0422], ["Ge", 0.3803, 0.1219, 0.0465], ["Si", 0.1183, 0.8675, 0.0452], ["Ge", 0.3799, 0.6167, 0.041], ["Si", 0.6181, 0.3744, 0.0448], ["Ge", 0.8796, 0.1313, 0.0369], ["Si", 0.6201, 0.8642, 0.0424], ["Ge", 0.8881, 0.6244, 0.0378], ["Si", 0.0413, 0.2265, 0.9979], ["Ge", 0.2389, 0.0021, 0.0069], ["Si", 0.991, 0.7763, 0.9955], ["Ge", 0.2716, 0.4716, 0.9951], ["Si", 0.4808, 0.263, 0.005], ["Ge", 0.7665, 0.969, 0.0001], ["Si", 0.5243, 0.7199, 0.999], ["Ge", 0.7309, 0.5106, 0.0017], ["O", 0.405, 0.9305, 0.8245], ["Al", 0.1083, 0.3975, 0.7563], ["O", 0.1243, 0.0082, 0.7028], ["O", 0.3126, 0.1778, 0.6827], ["O", 0.3499, 0.7499, 0.7479], ["Al", 0.7231, 0.1886, 0.6946], ["O", 0.3843, 0.9267, 0.5532], ["Al", 0.4418, 0.515, 0.5168], ["Al", 0.5921, 0.0649, 0.6378], ["Al", 0.2059, 0.5866, 0.5666], ["O", 0.8818, 0.8691, 0.9851], ["O", 0.9133, 0.8825, 0.724], ["Al", 0.39, 0.5072, 0.6318], ["O", 0.2849, 0.0991, 0.5055], ["O", 0.0834, 0.7608, 0.7516], ["O", 0.2936, 0.475, 0.5325], ["Al", 0.504, 0.0084, 0.8576], ["O", 0.7797, 0.4434, 0.9557], ["Al", 0.5318, 0.2949, 0.5788], ["Al", 0.7926, 0.4151, 0.9049], ["Al", 0.9655, 0.5165, 0.5963], ["Al", 0.0826, 0.7966, 0.5599], ["O", 0.6573, 0.2915, 0.7376], ["Al", 0.8226, 0.7346, 0.5373], ["O", 0.1323, 0.1152, 0.9948], ["O", 0.3828, 0.3522, 0.9836], ["O", 0.0804, 0.4878, 0.5483], ["O", 0.4771, 0.991, 0.9106], ["Al", 0.347, 0.2097, 0.6301], ["O", 0.4962, 0.6376, 0.6187], ["Al", 0.246, 0.6606, 0.8647], ["Al", 0.43, 0.1387, 0.7182], ["O", 0.0668, 0.1702, 0.8584], ["O", 0.2086, 0.7614, 0.6825], ["Al", 0.6615, 0.1678, 0.7724], ["O", 0.5177, 0.5207, 0.4707], ["O", 0.0756, 0.0772, 0.4536], ["O", 0.2676, 0.2698, 0.8225], ["O", 0.2456, 0.1072, 0.606], ["O", 0.1369, 0.9178, 0.5901], ["O", 0.7176, 0.1975, 0.8216], ["Al", 0.3759, 0.872, 0.9299], ["Al", 0.8711, 0.9883, 0.7626], ["O", 0.0881, 0.4357, 0.8089], ["Al", 0.0069, 0.5309, 0.8475], ["O", 0.3994, 0.3541, 0.6095], ["Al", 0.5969, 0.2752, 0.8542], ["Al", 0.1542, 0.1624, 0.7021], ["Al", 0.9693, 0.3776, 0.6685], ["O", 0.843, 0.661, 0.7314], ["O", 0.4873, 0.1526, 0.6116], ["O", 0.2733, 0.9517, 0.9576], ["Al", 0.8263, 0.237, 0.6162], ["O", 0.1673, 0.2907, 0.4767], ["O", 0.0187, 0.5277, 0.6512], ["O", 0.2525, 0.5742, 0.6185], ["O", 0.9677, 0.4909, 0.4711], ["O", 0.601, 0.9113, 0.6203], ["O", 0.6858, 0.7234, 0.5701], ["O", 0.8595, 0.7894, 0.8936], ["Al", 0.7366, 0.8325, 0.6066], ["Al", 0.095, 0.1067, 0.5815], ["Al", 0.7953, 0.1623, 0.8677], ["O", 0.8609, 0.5175, 0.869], ["O", 0.0861, 0.647, 0.8741], ["O", 0.7111, 0.9806, 0.9433], ["Al", 0.8592, 0.7609, 0.6889], ["Al", 0.5008, 0.6991, 0.7425], ["O", 0.6955, 0.271, 0.5796], ["Al", 0.3729, 0.4474, 0.7322], ["O", 0.8711, 0.0288, 0.875], ["O", 0.5643, 0.1226, 0.6894], ["O", 0.6617, 0.6693, 0.8314], ["Al", 0.8895, 0.0235, 0.5551], ["O", 0.0358, 0.0355, 0.5329], ["O", 0.0852, 0.8889, 0.869], ["O", 0.4973, 0.9786, 0.481], ["O", 0.9378, 0.1225, 0.597], ["O", 0.0522, 0.7456, 0.9519], ["Al", 0.8752, 0.5268, 0.7589], ["O", 0.5093, 0.1025, 0.7718], ["Al", 0.5901, 0.084, 0.9343], ["Al", 0.3438, 0.8389, 0.6956], ["O", 0.4765, 0.1648, 0.8475], ["Al", 0.2099, 0.4031, 0.8457], ["O", 0.987, 0.7349, 0.5201], ["O", 0.0202, 0.2663, 0.9511], ["O", 0.9204, 0.3706, 0.6105], ["O", 0.3049, 0.7994, 0.8869], ["O", 0.5338, 0.3472, 0.8085], ["O", 0.9997, 0.7663, 0.6661], ["O", 0.7479, 0.7625, 0.6536], ["Al", 0.3579, 0.7928, 0.5212], ["O", 0.942, 0.6138, 0.8001], ["O", 0.7393, 0.1147, 0.6433], ["O", 0.7634, 0.0875, 0.7408], ["O", 0.0924, 0.4082, 0.8826], ["O", 0.7405, 0.2809, 0.4848], ["O", 0.0653, 0.6683, 0.594], ["O", 0.4648, 0.7773, 0.9585], ["Al", 0.1429, 0.1644, 0.8067], ["Al", 0.0136, 0.7709, 0.8996], ["Al", 0.2164, 0.681, 0.7659], ["O", 0.231, 0.7375, 0.8166], ["Al", 0.135, 0.1323, 0.5006], ["O", 0.6497, 0.9266, 0.8541], ["O", 0.3968, 0.4733, 0.6822], ["O", 0.5531, 0.1775, 0.9733], ["Al", 0.4143, 0.2403, 0.8019], ["O", 0.8658, 0.5771, 0.5561], ["O", 0.3724, 0.8815, 0.64], ["Al", 0.7736, 0.9144, 0.8954], ["O", 0.1272, 0.2365, 0.5498], ["O", 0.2261, 0.7306, 0.5444], ["Al", 0.6786, 0.8123, 0.8146], ["O", 0.8225, 0.8553, 0.7936], ["O", 0.5408, 0.464, 0.5575], ["O", 0.4956, 0.7628, 0.6924], ["O", 0.5214, 0.1942, 0.5327], ["O", 0.6565, 0.1732, 0.8952], ["Al", 0.0165, 0.017, 0.8475], ["O", 0.6247, 0.1217, 0.4349], ["O", 0.4569, 0.6701, 0.5338], ["O", 0.3818, 0.9753, 0.7256], ["O", 0.395, 0.2906, 0.7478], ["O", 0.5081, 0.5372, 0.7515], ["O", 0.9723, 0.4339, 0.7306], ["Al", 0.2404, 0.886, 0.8409], ["O", 0.6625, 0.4147, 0.8715], ["O", 0.7455, 0.475, 0.7863], ["O", 0.8273, 0.2939, 0.6736], ["O", 0.1396, 0.6215, 0.4435], ["Al", 0.0785, 0.8581, 0.7035], ["O", 0.1367, 0.2348, 0.7554], ["Al", 0.1152, 0.6615, 0.6479], ["O", 0.2322, 0.5134, 0.7504], ["Al", 0.6877, 0.1995, 0.5275], ["Al", 0.7276, 0.5347, 0.8389], ["O", 0.3047, 0.5209, 0.8552], ["O", 0.0879, 0.277, 0.6746], ["O", 0.9709, 0.0572, 0.7961], ["Al", 0.1734, 0.3662, 0.5252], ["O", 0.8589, 0.8689, 0.5726], ["O", 0.8699, 0.2842, 0.8886], ["Al", 0.4522, 0.9376, 0.7727], ["Al", 0.9296, 0.7504, 0.7698], ["Al", 0.9749, 0.5733, 0.5159], ["O", 0.5695, 0.8233, 0.772], ["O", 0.3167, 0.7974, 0.4696], ["Al", 0.6087, 0.4175, 0.7667], ["Al", 0.0268, 0.2747, 0.8982], ["O", 0.3643, 0.3821, 0.44], ["O", 0.8938, 0.9026, 0.4477], ["O", 0.627, 0.625, 0.9843], ["Al", 0.4255, 0.0618, 0.52], ["O", 0.1916, 0.0182, 0.816], ["Al", 0.508, 0.789, 0.6397], ["Al", 0.2904, 0.9507, 0.5985], ["O", 0.7584, 0.7321, 0.4876], ["O", 0.7577, 0.0645, 0.5335], ["Al", 0.5682, 0.6207, 0.5701]]}, "definitions": "The barrier for holes is the channel's valence edge less the insulator's, and that for electrons is the insulator's conduction edge less the channel's. By our own rule, the glass's valence edge passes over one filled level for every 20 anions, which in oxides usually puts it 0.2 to 0.7 eV under the highest, and with nitrogen can put it further. Its conduction edge passes over up to as many empty levels that are spread over fewer than ten atoms.", "run_times": ["r²SCAN and HSE06 on the channel's crystal in our DFT code (8 atoms): 40 s on 16 vCPUs (AMD EPYC).", "melt, quench and vibrations of the glass with PET-MAD, 6 runs (125 atoms): 1,840 to 2,189 s each on 4 vCPUs (Intel Xeon).", "r²SCAN relaxation of the glass in our DFT code, 6 runs (125 atoms): 111 to 282 s each on 16 vCPUs (AMD EPYC, Intel Xeon).", "levels of the glass in our DFT code, once with HSE06 and twice with dielectric-dependent PBE0, 6 runs (125 atoms): 141 to 354 s each on 16 vCPUs (AMD EPYC, Intel Xeon).", "melt and quench of the insulator on the channel with PET-MAD, 4 runs (249 atoms): 614 to 1,401 s each on 16 vCPUs (AMD EPYC, Intel Xeon).", "r²SCAN dynamics of the stack in our DFT code, 156 runs (249 atoms): 483 to 3,133 s each on 16 vCPUs (AMD EPYC, Intel Xeon).", "r²SCAN relaxation of the stack in our DFT code, 8 runs (249 atoms): 119 to 516 s each on 16 vCPUs (AMD EPYC, Intel Xeon)."]}